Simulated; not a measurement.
{"formula": "CrNiPt2", "space_group": "Pmmm", "property": "magnetic ground state among collinear orders", "method": {"name": "r²SCAN", "program": "dft", "known_error": "On metals of V to Ni other than oxides and halides in our tests, it told rightly whether a magnet has a net moment or is an antiferromagnet in 82 of 96, made strong magnets' net moments 14% too large on average, and gave moments to 13 of 22 that have no magnetic order. Its competing phases and elements may have used any of our builds. Put on one zero, their energies agreed within 0.13 meV per atom in nine of ten, but about one magnetic run in fifty ended in another state."}, "notes": ["The moments are spins alone, and a site's is that within a sphere whose radius is about 0.4 of its atom's shortest bond.", "The values with spin–orbit coupling rest on a further run, with no atom moved and the spins started along c. All the others leave it out.", "r²SCAN puts the magnetic metals Cr, Fe and Co too low in energy beside many of their compounds, so one that has been made can seem unstable, most of all where that element is among its competing phases.", "Plain r²SCAN's moments in the antiferromagnetic metals that we tested were about right where the measured ones are large, but 1 to 2 μB too high where those are about 2 μB or less. Plain r²SCAN also gives moments, small or large, to many metals that have no magnetic order."], "caution": "Some of these results are doubtful; see the notes after them.", "structure": {"cell": {"a": 2.734, "b": 3.68, "c": 5.431}, "sites": [["Cr", "1a", 0, 0, 0], ["Ni", "1c", 0, 0, 0.5], ["Pt", "2t", 0.5, 0.5, 0.2534]], "relaxed_in": "r²SCAN", "starting_structure": "a calculated one from the Alexandria database"}, "values": {"magnetic_order": "antiferromagnetic", "kind_of_order_is_decided_in_this_method": true, "net_moment_μB_per_formula_unit": 0.0, "site_moments_μB": {"Cr": [2.92, -2.92], "Ni": [0.8, -0.8]}, "with_spin_orbit": {"sizes_of_spin_moments_μB": {"Cr": 2.92, "Ni": 0.79}}, "without_it_on_the_same_k_points": {"sizes_of_spin_moments_μB": {"Cr": 2.93, "Ni": 0.81}}, "list_of_orders": [{"order": "the ground state's order (spins opposed in all of the Cr–Cr pairs at 2.77 Å, all at 3.64 Å and none at 5.46 Å)", "energy_meV_per_magnetic_atom": -145}, {"order": "spins opposed in all of the Cr–Cr pairs at 2.77 Å, none at 3.64 Å and none at 5.46 Å", "energy_meV_per_magnetic_atom": -139}, {"order": "spins opposed in all of the Cr–Cr pairs at 2.77 Å, none at 3.64 Å and all at 5.46 Å", "energy_meV_per_magnetic_atom": -128}, {"order": "spins opposed in all of the Cr–Cr pairs at 2.77 Å, all at 3.64 Å and all at 5.46 Å", "energy_meV_per_magnetic_atom": -100}, {"order": "parallel spins", "energy_meV_per_magnetic_atom": 0}]}, "ground_state": {"method": "r²SCAN", "program": "dft", "energy_above_hull_meV_per_atom": 22}, "notes_on_the_results": {"notes": ["By their coarse meshes of k-points, the list's energies can be several meV off.", "Spins are opposed in all of the Cr–Ni pairs at 2.72 Å and in all of the Cr–Cr pairs at 2.73 Å. The spins form alternating (112) layers, 1.7 Å apart.", "This is the lowest state found from 11 collinear starts. The list's distances and energies, per Cr or Ni atom, are from rougher runs with fewer k-points, on the structure relaxed from parallel spins. With the two compared states relaxed and with the full k-points, this state lies 94 meV per Cr or Ni atom below the state whose large Cr spins are parallel. The list leaves out further states, from −100 up."]}}